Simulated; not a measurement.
{"formula": "La5Al9", "space_group": "R-3m", "property": "Bader charges", "method": {"name": "r²SCAN, with Bader's analysis of the density", "program": "our DFT code", "known_error": "In our tests on over 100 crystals, our DFT code's and VASP's mean charges of an element differed by 0.01 e in the median, and by about 0.3 e at most, in perchlorates, where our DFT code's match a calculation with all the electrons."}, "notes": ["Sites are numbered by element in the order of the structure's list, and are given only where an element's atoms differ by 0.05 e or more.", "A Bader charge is not an oxidation state: in a salt it's usually smaller, and in an alloy it also counts how the atoms share the space.", "Our own script averages the atoms' charges, and gives any maximum of the density on a bond between two like atoms of a non-metal or metalloid to those atoms.", "Electrons between the atoms, as in an electride, count as an atom's unless the density has a maximum there."], "caution": "The crystal's structure or ground state is in some doubt; see the notes after the results.", "values": {"mean_charges_e": {"La": 1.1, "Al": -0.61}, "charges_of_unlike_sites_e": {"La1": 1.2, "La2": 1.09, "La3": 1.07, "Al1": -0.54, "Al2": -0.84, "Al3": -0.55}, "mean_basin_volumes_Å3": {"La": 24.7, "Al": 23.0}}, "structure": {"cell": {"a": 5.719, "c": 35.007}, "sites": [["La", "3a", 0, 0, 0], ["La", "6c", 0, 0, 0.1842], ["La", "6c", 0, 0, 0.2837], ["Al", "3b", 0, 0, 0.5], ["Al", "6c", 0, 0, 0.3721], ["Al", "18h", 0.1618, 0.8382, 0.0995]], "relaxed_in": "r²SCAN", "starting_structure": "a calculated one, made by putting other elements into a structure from the Materials Project or the Crystallography Open Database and relaxing it with the learned potential PET-OMat"}, "ground_state": {"method": "r²SCAN", "program": "our DFT code", "energy_above_hull_meV_per_atom": 18, "magnetic_order": "ferromagnetic", "kind_of_order_is_decided_in_this_method": false}, "notes_on_the_results": {"notes": ["The remaining notes are on the crystal's structure and ground state.", "The magnetic order is undecided, since the lowest states are too close to rank with confidence. DFT often gives a metal weak moments that the real one lacks, so this one's may not be real."]}, "run_times": {"this_property": ["Our DFT code, r²SCAN single point with Bader charges (14 atoms, 338 k-points, spin-polarised): 33 s on 16 vCPUs (AMD EPYC)."]}}